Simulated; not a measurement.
{"formula": "Al", "space_group": "Fm-3m", "property": "dilute substitutional solute", "of": {"solute": "Ag"}, "method": {"name": "r²SCAN supercell, relaxed in a fixed cell and corrected for its strain", "program": "dft", "known_error": "In pure non-magnetic metals, plain r²SCAN missed 22 measured heats of solution by 0.13 eV on average and up to 0.5, 32 changes of volume by 0.6 Å³ and up to 3.8, with transition metals' the worst, and 18 bindings with a vacancy by 0.07 eV and up to 0.2, and all three heats at saturation were 0.3 to 0.7 eV too high."}, "notes": ["One atom of Ag took the place of one of Al in a supercell of 48 atoms that repeats every 9.8 Å, and the atoms were relaxed in the fixed cell.", "No site between the atoms was calculated. Each relaxation kept its starting symmetry, so a lower form with less would have been missed. Zero-point motion and the entropy of vibrations are left out."], "caution": "The crystal's structure or ground state is in some doubt; see the notes after the results.", "values": {"replaces": "Al", "heat_of_solution_from_its_element_eV": 0.23, "heat_of_solution_at_saturation_eV": 0.31, "change_of_volume_Å3_per_solute_atom": 1.8, "strongest_binding_with_a_neighbouring_vacancy_eV": 0.11}, "structure": {"cell": {"a": 3.993}, "sites": [["Al", "4a", 0, 0, 0]], "relaxed_in": "r²SCAN", "starting_structure": "a measured one from the Crystallography Open Database"}, "ground_state": {"method": "r²SCAN", "program": "dft", "energy_above_hull_meV_per_atom": 0, "magnetic_order": "none"}, "notes_on_the_results": {"notes": ["Its heat of solution is 0.23 eV, counted from fcc Ag (space group Fm-3m). At saturation the heat is 0.31 eV, with a chemical potential, counted from the element at 0 K, of −0.09 eV for Ag, in equilibrium with solid AgAl from Alexandria. The higher that is, the less dissolves.", "Relaxing moves the nearest atoms: 12 Al by 0.02 Å outwards on average. By the cell's stress and the host's bulk modulus, each atom of Ag would swell the crystal by 1.8 Å³, or 11% of a mean atom's volume. The Ag has next to no moment.", "Its binding energy with a vacancy of Al at 2.82 Å is 0.11 eV, so they attract. There the Ag moves 0.07 Å towards the empty site. That is counted from the solute and the vacancy in cells of their own, with every cell corrected for its strain.", "The remaining notes are on the crystal's structure and ground state.", "Learned potentials relaxed some other structures of this formula and put them higher, and DFT didn't calculate them, so one may still be lower."]}, "run_times": {"this_property": ["Choice of a supercell: 5 s on 16 vCPUs (Intel Xeon).", "r²SCAN single point, 3 runs (1 atom, 10,080 k-points): 21 to 46 s each on 4 vCPUs (Intel Xeon), summing to 1.8 min.", "r²SCAN single point, 5 runs: from 19 s (48 atoms, 3×3×3 k-mesh, spin-polarised) to 1.9 min (47 atoms, 210 k-points) on 16 vCPUs, summing to 4.8 min.", "r²SCAN relaxation in a fixed cell, 6 runs (3×3×3 k-mesh): from 11 s (48 atoms, 4 steps) to 31 s (47 atoms, 4 steps) on 16 vCPUs, summing to 1.7 min.", "Together these used 1.9 vCPU-hours.", "Its runs, timed or not, include those on the perfect crystal, but not any shared ones behind its elements' energies and its competing phases."]}}